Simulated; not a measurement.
{"formula": "C11H19NO5", "space_group": "P2_1", "property": "relaxed structure and formation energy", "method": {"name": "r²SCAN+rVV10", "program": "dft", "known_error": "On molecular and organic crystals with hydrogen in our tests, none with a Hubbard U, it put 14 formation energies 0.1 eV per atom below their measured enthalpies, and made volumes 5% too small, on average. Its competing phases and elements may have used any of our builds. Put on one zero, their energies agreed within 0.13 meV per atom in nine of ten, but about one magnetic run in fifty ended in another state."}, "notes": ["The hull is built from a list of measured and predicted phases of these elements, in the same method. Most of those were relaxed by a learned potential and then loosely by DFT, which in a few left the potential's cell as it was.", "The formation energy leaves out zero-point energy, which matters with so much hydrogen.", "The cohesive energy is relative to free atoms, and not to free molecules.", "An organic compound can lie far above the hull and still keep, since its bonds change only over high barriers.", "The groups are judged by their atoms' distances, and leave out bonds to metals.", "A label such as C1 counts that element's sites, in the structure's order.", "The formation energy is relative to graphite, H₂ molecules, O₂ molecules and N₂ molecules.", "Our list of phases has no other structure of this formula, so none was compared.", "In a crystal of molecules, the gap in r²SCAN+rVV10 was typically 35 to 45% narrower than by G₀W₀ in our tests."], "values": {"formation_energy_eV_per_atom": -0.395, "energy_above_hull_meV_per_atom": 145, "cohesive_energy_eV_per_atom": 4.51, "band_gap_eV": 5.16, "gap_is_direct": true, "least_direct_gap_eV": 5.16, "density_g_per_cm3": 1.38, "volume_Å3_per_atom": 8.18, "magnetic_order": "none", "covalent_groups_of_non_metals_per_formula_unit": {"C11H19NO5": 1}, "dimensions_of_bonding": 0, "is_polar": true, "nearest_neighbours_Å": {"H–O": 1.0, "C–H": 1.09, "C–O": 1.22, "C–N": 1.34}, "neighbours": {"C1, C6 and C7": "3 H at 1.09 Å and 1 C at 1.52 Å", "C2": "2 O at 1.24 and 1.34 Å and 1 N at 1.34 Å", "C3": "2 H at 1.09 Å (110° apart), 1 N at 1.47 Å and 1 C at 1.52 Å (N–C–C 103°)", "C4": "1 O at 1.48 Å and 3 C at 1.52 Å", "C5": "1 H at 1.10 Å, 1 O at 1.43 Å and 2 C at 1.52 and 1.53 Å", "C8": "2 H at 1.09 Å (109° apart) and 2 C at 1.53 Å (C–C–C 101°)", "C9": "1 H at 1.09 Å, 1 N at 1.45 Å and 2 C at 1.53 Å", "C10": "3 H at 1.09 Å and 1 O at 1.42 Å", "C11": "2 O at 1.22 and 1.32 Å (125° apart) and 1 C at 1.53 Å", "H1, H2, H3, H4, H5, H6, H7, H8, H9, H11, H12, H13, H14, H15, H16, H17, H18 and H19": "1 C at 1.09 to 1.10 Å", "H10": "1 O at 1.00 Å, facing 1 O at 1.61 Å (O–H···O 173°)", "O1 and O3": "1 C at 1.22 to 1.24 Å", "O2 and O5": "2 C at 1.34 to 1.48 Å (114 to 121° apart)", "O4": "1 H at 1.00 Å and 1 C at 1.32 Å", "N": "3 C (1 at 1.34, 1 at 1.45 and 1 at 1.47 Å)"}, "lowest_mixture_of_other_formulas": [{"formula": "H2O", "space_group": "R-3", "share_of_atoms": 0.333, "formation_energy_eV_per_atom": -1.067, "structure_is_from": "the Materials Project"}, {"formula": "C", "share_of_atoms": 0.264}, {"formula": "CH4", "space_group": "I-43m", "share_of_atoms": 0.208, "formation_energy_eV_per_atom": -0.258, "structure_is_from": "the Materials Project"}, {"formula": "NH3·H2O", "space_group": "Pbca", "share_of_atoms": 0.194, "formation_energy_eV_per_atom": -0.675}], "energy_above_that_mixture_meV_per_atom": 145}, "structure": {"cell": {"a": 6.3, "b": 9.348, "c": 10.006, "beta": 90.84}, "sites": [["C", "2a", 0.0415, 0, 0.4476], ["C", "2a", 0.1291, 0.4182, 0.2761], ["C", "2a", 0.1366, 0.353, 0.0385], ["C", "2a", 0.1881, 0.4768, 0.5128], ["C", "2a", 0.2754, 0.2461, 0.9654], ["C", "2a", 0.2988, 0.6163, 0.4801], ["C", "2a", 0.3075, 0.3953, 0.6212], ["C", "2a", 0.323, 0.133, 0.0718], ["C", "2a", 0.3666, 0.2264, 0.1943], ["C", "2a", 0.3882, 0.7383, 0.1404], ["C", "2a", 0.4058, 0.7822, 0.8011], ["H", "2a", 0.0312, 0.8245, 0.9693], ["H", "2a", 0.0398, 0.054, 0.3506], ["H", "2a", 0.1275, 0.0661, 0.5196], ["H", "2a", 0.1228, 0.8976, 0.4375], ["H", "2a", 0.1605, 0.4613, 0.0008], ["H", "2a", 0.1805, 0.069, 0.0882], ["H", "2a", 0.1977, 0.2024, 0.8757], ["H", "2a", 0.2196, 0.6695, 0.3964], ["H", "2a", 0.2298, 0.293, 0.6408], ["H", "2a", 0.2393, 0.9503, 0.7671], ["H", "2a", 0.2929, 0.6866, 0.5669], ["H", "2a", 0.2759, 0.8128, 0.1847], ["H", "2a", 0.311, 0.4579, 0.7132], ["H", "2a", 0.3007, 0.6646, 0.0747], ["H", "2a", 0.3435, 0.1689, 0.2881], ["H", "2a", 0.4644, 0.5968, 0.455], ["H", "2a", 0.4701, 0.3744, 0.5905], ["H", "2a", 0.4531, 0.0614, 0.0484], ["H", "2a", 0.4668, 0.6766, 0.2195], ["O", "2a", 0.0041, 0.0139, 0.7446], ["O", "2a", 0.2047, 0.38, 0.3963], ["O", "2a", 0.2541, 0.703, 0.8149], ["O", "2a", 0.3919, 0.9201, 0.7735], ["O", "2a", 0.4635, 0.3215, 0.931], ["N", "2a", 0.2098, 0.3394, 0.1778]], "relaxed_in": "r²SCAN+rVV10", "before_relaxation": {"source": "a measured one from the Crystallography Open Database", "space_group": "P2_1", "cell": {"a": 6.377, "b": 9.552, "c": 10.158, "beta": 90.19}, "sites": [["C", "2a", 0.0504, 0, 0.4555], ["C", "2a", 0.126, 0.423, 0.2731], ["C", "2a", 0.1376, 0.357, 0.0397], ["C", "2a", 0.1784, 0.4793, 0.507], ["C", "2a", 0.2754, 0.2519, 0.969], ["C", "2a", 0.2881, 0.6167, 0.4775], ["C", "2a", 0.2954, 0.3987, 0.6144], ["C", "2a", 0.3237, 0.1426, 0.0753], ["C", "2a", 0.3634, 0.2346, 0.196], ["C", "2a", 0.3945, 0.7438, 0.14], ["C", "2a", 0.4102, 0.7886, 0.7989], ["H", "2a", 0.0125, 0.8322, 0.9687], ["H", "2a", 0.0583, 0.0412, 0.3673], ["H", "2a", 0.1179, 0.0627, 0.5192], ["H", "2a", 0.1224, 0.9093, 0.4559], ["H", "2a", 0.1595, 0.4528, 0.0053], ["H", "2a", 0.2033, 0.0789, 0.0893], ["H", "2a", 0.2029, 0.2097, 0.891], ["H", "2a", 0.2189, 0.6626, 0.4028], ["H", "2a", 0.2236, 0.3098, 0.6312], ["H", "2a", 0.2699, 0.9477, 0.7687], ["H", "2a", 0.2811, 0.6776, 0.5549], ["H", "2a", 0.2858, 0.8046, 0.177], ["H", "2a", 0.2984, 0.4545, 0.6953], ["H", "2a", 0.3293, 0.6746, 0.0816], ["H", "2a", 0.3313, 0.181, 0.278], ["H", "2a", 0.4352, 0.5984, 0.4557], ["H", "2a", 0.4392, 0.3801, 0.5856], ["H", "2a", 0.4492, 0.0866, 0.0527], ["H", "2a", 0.4683, 0.6954, 0.2116], ["O", "2a", 0.0058, 0.015, 0.7476], ["O", "2a", 0.1991, 0.3852, 0.3923], ["O", "2a", 0.2608, 0.7113, 0.8099], ["O", "2a", 0.3966, 0.9245, 0.7743], ["O", "2a", 0.4609, 0.3258, 0.9324], ["N", "2a", 0.2097, 0.3452, 0.1778]]}}, "measured": ["Measured at 105 K: a = 6.377 Å, b = 9.552 Å, c = 10.158 Å and β = 90.19° (Journal of the American Chemical Society, 2010; COD 4102804). The relaxed volume is 4.8% smaller. In the measured cell, the relaxed fractional coordinates put every atom but H within 0.11 Å of its measured place, and every H within 0.27 Å. A measured place of H is often rough, above all where it was found with X-rays, which hardly see H and put it too near the atom that it is bonded to."], "notes_on_the_results": {"notes": ["DFT reaches this structure both by itself and after a learned potential has taken the relaxation's first steps. No distortion of lower symmetry was looked for, except any that an order of spins or orbitals brings, so the crystal may be unstable against one.", "The strongest bonds, judged by their lengths, form separate C₁₁H₁₉O₅N groups, and the shortest contact between those is H–O at 1.61 Å. Between atoms other than H it is O–O at 2.61 Å.", "No moments survive from a start with parallel spins.", "The band gap is direct, at the zone-boundary point k = (0, 0, 0.5). The valence bands are as high at the zone-boundary point k = (0.5, 0, 0), to within 0.01 eV. Here k is in the reciprocal axes of the conventional cell."]}, "run_times": {"relaxation_and_ground_state": ["The learned potential PET-MAD, first guess at the structure, which DFT may not use (72 atoms): 62 s on 4 vCPUs (AMD EPYC).", "r²SCAN+rVV10 single point, 2 runs (72 atoms, 16 k-points, spin-polarised): 29 to 32 s each on 16 vCPUs (Intel Xeon).", "r²SCAN+rVV10 relaxation, 3 runs (72 atoms): from 25 s (16 k-points, 12 steps) to 49 s (72 k-points, 2 steps) on 16 vCPUs, summing to 1.7 min.", "r²SCAN+rVV10 single point with band energies, 3 runs (72 atoms, 16 k-points): from 22 s (bands at 43 k-points) to 65 s (bands at 69 k-points) on 16 vCPUs, summing to 1.9 min.", "Together these used 79 vCPU-minutes."]}}